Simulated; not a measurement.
{"formula": "Sb2S3", "space_group": "C2/m", "property": "refractive index and optical absorption", "method": {"name": "r²SCAN+rVV10 by independent particles, moved to HSE06's gap, without excitons, local fields, phonons or spin–orbit coupling", "program": "dft", "known_error": "In our tests on 54 crystals with direct gaps over 1.2 eV, it missed the refractive index measured below the gap by 3% on average, while Abbe numbers were about a quarter too high, and absorption near the edge was often only half the measured."}, "notes": ["Local fields would lower the index and the absorption most for light polarised perpendicular to its chains. If p, d or f levels of Sb form a band edge, spin–orbit coupling mixes them, which can shrink the spread between polarisations.", "The onsets share the error of HSE06's gap. In our tests on 150 semiconductors to which it gave 1 to 4 eV, HSE06 missed the measured gap by 0.3 eV on average, and was up to about 1 eV too narrow in ionic ones.", "Coordinates of k are in the reciprocal axes of the conventional cell.", "The remaining notes are on the crystal's structure and ground state.", "The gap in r²SCAN+rVV10 is typically 20 to 30% too narrow, by our tests."], "caution": "Some of these results are doubtful; see the notes after them.", "structure": {"cell": {"a": 13.762, "b": 3.805, "c": 11.176, "beta": 80.95}, "sites": [["Sb", "4i", 0.1284, 0, 0.4894], ["Sb", "4i", 0.2847, 0, 0.8319], ["S", "4i", 0.1342, 0, 1.0729], ["S", "4i", 0.2925, 0, 0.3682], ["S", "4i", 0.4263, 0, 0.6556]], "relaxed_in": "r²SCAN+rVV10", "starting_structure": "a guess, made by putting other elements into a known structure and scaling its cell"}, "values": {"refractive_index_at_long_wavelengths": 3.03, "electronic_permittivity": 9.2, "refractive_index_at_589_nm": 3.61, "refractive_index_at_589_nm_by_polarisation": {"nearly perpendicular to the bc plane": 3.25, "at 3° from c": 3.74, "along b": 3.81}, "birefringence_at_long_wavelengths": 0.407, "birefringence_at_589_nm": 0.567, "abbe_number": null, "onset_of_direct_absorption_at_1_per_μm_eV": 1.75, "onset_above_band_gap_eV": 0.14, "onset_of_direct_absorption_at_10_per_μm_eV": 2.43, "direct_absorption_at_589_nm_per_μm": 3.8, "efficiency_of_an_ideal_solar_cell_0.5_μm_thick_by_direct_absorption_percent": 25.9}, "measured": ["Measured on Sb2S3 (orthorhombic, Pnma): electronic permittivity 7.2 (in the basal plane).", "Measured on Sb2S3 (phase not stated): electronic permittivity 9.5 (single crystal, along c, 90 K, far-infrared reflectivity).", "Measured on Sb2S3 (amorphous): refractive index 2.943 (at 800 nm, ellipsometry).", "Measured on Sb2S3 (Pnma): refractive index 3.308 (at 1550 nm, crystalline state, ellipsometry).", "Measured on Sb2S3 (amorphous): refractive index 3.148 (at 633 nm, ellipsometry).", "Measured on Sb2S3 (stibnite, Pnma): size of the birefringence 0.75 (single crystal, at 589 nm, difference of two measured principal indices).", "Measured on Sb2S3 (stibnite, Pnma): size of the birefringence 0.61 (single crystal, at 610 nm, difference of two measured principal indices).", "Measured on Sb2S3 (stibnite, Pnma): size of the birefringence 0.22 (single crystal, at 656 nm, difference of two measured principal indices)."], "ground_state": {"method": "r²SCAN+rVV10", "program": "dft", "energy_above_hull_meV_per_atom": 50, "magnetic_order": "none"}, "notes_on_the_results": {"notes": ["Every transition is moved up by 0.38 eV, which makes the least direct gap 1.61 eV, as in HSE06. That is also its band gap.", "The transition across r²SCAN+rVV10's least direct gap, at the zone-boundary point k = (1, 0, 0), is allowed: its Kane energy 2|p|²/m is 1.26 eV, as a mean over polarisations.", "Some polarisation reaches 1 per μm at 1.63 eV, and at 2.14 eV all of them do, a spread of 0.51 eV. The first polarisation lies at 29° from c and the last at 38° from a, 90° apart.", "Up to 9 eV, the mean ε₂, smoothed, has a peak of 15 at 4.3 eV.", "Light of 589 nm lies above the direct gap, so the index there is the real part of a complex one, which we haven't tested and which can change fast with the wavelength. The mean index rises by 0.4492 from 656 to 486 nm, for an Abbe number of 5.8, which doesn't count, since the crystal absorbs at or near those wavelengths.", "Sunlight (AM1.5G) offers 25.3 mA/cm² above the band gap of 1.61 eV, of which a film 500 nm thick on a mirror, with no reflection at its front, absorbs 21.6. With only the radiative loss of a perfect absorber with that gap, a film's efficiency would be 25.9%.", "Spin–orbit coupling, which is left out, narrows the least direct gap by 0.05 eV, and may move the onsets by as much.", "The remaining notes are on the crystal's structure and ground state.", "The crystal's relaxation moved far from the starting structure.", "Started from a learned potential's guess instead, DFT relaxes the crystal into another form, with space group C2/m and 26.08 Å³ per atom, which is 12 meV per atom lower.", "The crystal lies 50 meV per atom above another structure of this formula, one from the Materials Project in space group Pnma."]}, "run_times": {"this_property": ["HSE06 single point with band energies (10 atoms, 60 k-points, bands at 4 k-points): 21 s on 16 vCPUs (AMD EPYC).", "r²SCAN+rVV10 single point with independent-particle optics, 2 runs (10 atoms, 80 k-points): 29 s (1 k-point for the optics, 17 empty bands) and 5.6 min (52 empty bands) on 4 vCPUs (AMD EPYC).", "Together these used 30 vCPU-minutes."]}}